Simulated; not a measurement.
{"formula": "RaFe2P2", "space_group": "I4/mmm", "property": "magnetic ground state among collinear orders", "method": {"name": "r²SCAN", "program": "dft", "known_error": "On metals of V to Ni other than oxides and halides in our tests, it told rightly whether a magnet has a net moment or is an antiferromagnet in 82 of 96, made strong magnets' net moments 14% too large on average, and gave moments to 13 of 22 that have no magnetic order."}, "notes": ["The moments are spins alone, and a site's is that within a sphere whose radius is about 0.4 of its atom's shortest bond.", "The values with spin–orbit coupling rest on a further run, with no atom moved and the spins started along c. All the others leave it out.", "Nearly all the compounds of Ra from which the hull is built are copies of like elements' compounds, so a missing competing phase is likelier than usual.", "Plain r²SCAN's moments in the antiferromagnetic metals that we tested were about right where the measured ones are large, but 1 to 2 μB too high where those are about 2 μB or less. Plain r²SCAN also gives moments, small or large, to many metals that have no magnetic order.", "In square sheets of Fe in tetrahedra, r²SCAN gives moments that are too large, and often a gap. Real crystals with such sheets are mostly metals, with smaller moments or, as in FeSe and LiFeAs, no magnetic order."], "caution": "Some of these results are doubtful; see the notes after them.", "values": {"magnetic_order": "antiferromagnetic", "kind_of_order_is_decided_in_this_method": true, "net_moment_μB_per_formula_unit": 0.0, "site_moments_μB": {"Fe": [2.62, -2.62]}, "with_spin_orbit": {"sizes_of_spin_moments_μB": {"Fe": 2.62}}, "without_it_on_the_same_k_points": {"sizes_of_spin_moments_μB": {"Fe": 2.62}}, "list_of_orders": [{"order": "the ground state's order (spins opposed in half of the Fe–Fe pairs at 2.79 Å, all at 3.94 Å and all at 6.52 Å)", "energy_meV_per_magnetic_atom": -339}, {"order": "spins opposed in half of the Fe–Fe pairs at 2.79 Å, all at 3.94 Å and none at 6.52 Å", "energy_meV_per_magnetic_atom": -338}, {"order": "spins opposed in all of the Fe–Fe pairs at 2.79 Å, none at 3.94 Å and all at 6.52 Å", "energy_meV_per_magnetic_atom": -192}, {"order": "spins opposed in half of the Fe–Fe pairs at 2.79 Å, half at 3.94 Å and half at 6.52 Å", "energy_meV_per_magnetic_atom": -177}, {"order": "parallel spins", "energy_meV_per_magnetic_atom": 0}]}, "structure": {"cell": {"a": 3.939, "c": 13.041}, "sites": [["Ra", "2a", 0, 0, 0], ["Fe", "4d", 0, 0.5, 0.25], ["P", "4e", 0, 0, 0.3443]], "relaxed_in": "r²SCAN", "starting_structure": "a guess, made by putting other elements into another crystal's structure, with its cell estimated from like compounds, by learned potentials and a fit to DFT's volumes"}, "ground_state": {"method": "r²SCAN", "program": "dft", "energy_above_hull_meV_per_atom": 0}, "notes_on_the_results": {"notes": ["By their coarse meshes of k-points, the list's energies can be several meV off.", "Spins are opposed in half of the Fe–Fe pairs at 2.79 Å and in all at 3.94 Å.", "This is the lowest state found from 24 collinear starts. The list's distances and energies, per Fe, are from rougher runs with fewer k-points, on one structure close to the final one. With the two compared states relaxed and with the full k-points, this state lies 242 meV per Fe below the state without moments. The list leaves out further states, from −171 up.", "In its magnetic order, a distortion strains the crystal by up to 1.8%, which is averaged out in the structure that is given."]}}